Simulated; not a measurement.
{"formula": "NbMnNi6", "space_group": "P4/mmm", "property": "relaxed structure and formation energy", "method": {"name": "r²SCAN", "program": "dft", "known_error": "On magnetic metals in our tests, it missed measured formation enthalpies by 0.08 eV per atom and volumes by 2% on average. Its competing phases and elements may have used any of our builds. Put on one zero, their energies agreed within 0.13 meV per atom in nine of ten, but about one magnetic run in fifty ended in another state."}, "notes": ["A learned potential took the relaxation's first steps, and DFT finished it. No distortion of lower symmetry was looked for, except any that an order of spins or orbitals brings, so the crystal may be unstable against one.", "The hull is built from a list of measured and predicted phases of these elements, in the same method. Most of those were relaxed by a learned potential and then loosely by DFT, which in a few left the potential's cell as it was.", "In our tests the cohesive energies of 22 transition metals missed by 0.4 eV per atom on average, and a compound carries its elements' errors in proportion.", "The states at the Fermi level are averaged over about 0.1 eV.", "A label such as Ni1 counts that element's sites, in the structure's order.", "The formation energy is relative to bcc Nb, antiferromagnetic δ-Mn (lower in r²SCAN than its usual form) and ferromagnetic fcc Ni.", "Our list of phases has no other structure of this formula, so none was compared.", "r²SCAN can give a metal moments that are too large, or that the real one lacks, and can choose the wrong order."], "structure": {"cell": {"a": 3.606, "c": 7.159}, "sites": [["Nb", "1a", 0, 0, 0], ["Mn", "1b", 0, 0, 0.5], ["Ni", "1c", 0.5, 0.5, 0], ["Ni", "1d", 0.5, 0.5, 0.5], ["Ni", "4i", 0, 0.5, 0.2521]], "relaxed_in": "r²SCAN", "before_relaxation": {"source": "a guess, made by putting other elements into a known structure and scaling its cell", "space_group": "P4/mmm", "cell": {"a": 3.618, "c": 7.198}, "sites": [["Nb", "1a", 0, 0, 0], ["Mn", "1b", 0, 0, 0.5], ["Ni", "1c", 0.5, 0.5, 0], ["Ni", "1d", 0.5, 0.5, 0.5], ["Ni", "4i", 0, 0.5, 0.2469]]}}, "values": {"formation_energy_eV_per_atom": -0.227, "energy_above_hull_meV_per_atom": 16, "cohesive_energy_eV_per_atom": 4.92, "band_gap_eV": 0.0, "states_at_fermi_level_per_eV_per_atom": 0.53, "unenhanced_sommerfeld_coefficient_mJ_per_K2_per_mol_of_atoms": 1.26, "density_g_per_cm3": 8.92, "volume_Å3_per_atom": 11.64, "magnetic_order": "ferromagnetic", "kind_of_order_is_decided_in_this_method": true, "net_moment_μB_per_formula_unit": 5.13, "dimensions_of_bonding": 3, "is_polar": false, "nearest_neighbours_Å": {"Mn–Ni": 2.53, "Ni–Ni": 2.53, "Nb–Ni": 2.55}, "neighbours": {"Nb": "12 Ni at 2.55 Å [cuboctahedron]", "Mn": "12 Ni (8 at 2.53 and 4 at 2.55 Å) [cuboctahedron]", "Ni1": "4 Nb at 2.55 Å and 8 Ni at 2.55 Å [cuboctahedron]", "Ni2": "8 Ni at 2.53 Å and 4 Mn at 2.55 Å [cuboctahedron]", "Ni3": "2 Mn at 2.53 Å, 8 Ni (2 at 2.53 and 6 at 2.55 Å) and 2 Nb at 2.55 Å [cuboctahedron]"}, "shortest_distances_of_other_pairs_Å": {"Nb–Mn": 3.58, "Nb–Nb": 3.61, "Mn–Mn": 3.61}, "lowest_mixture_of_other_formulas": [{"formula": "MnNi3", "space_group": "Pm-3m", "share_of_atoms": 0.5, "formation_energy_eV_per_atom": -0.203, "structure_is_from": "the Materials Project"}, {"formula": "NbNi3", "space_group": "Pmmn", "share_of_atoms": 0.5, "formation_energy_eV_per_atom": -0.281, "structure_is_from": "the Materials Project"}], "energy_above_that_mixture_meV_per_atom": 16}, "run_times": {"relaxation_and_ground_state": ["The learned potential PET-OMat, first guess at the structure, which DFT may not use (8 atoms): 6 s on 4 vCPUs (AMD EPYC).", "r²SCAN single point, 10 runs (spin-polarised): from 10 s (8 atoms, 392 k-points, light settings) to 49 s (16 atoms, 196 k-points, light settings) on 4 vCPUs (Intel Xeon), summing to 3.9 min.", "r²SCAN single point, 4 runs (spin-polarised): from 7 s (16 atoms, 250 k-points, light settings) to 48 s (32 atoms, 96 k-points, light settings) on 16 vCPUs, summing to 99 s.", "r²SCAN relaxation (8 atoms, 384 k-points, spin-polarised, 5 steps): 7 s on 16 vCPUs (AMD EPYC).", "r²SCAN single point with band energies (8 atoms, 968 k-points, bands at 234 k-points, spin-polarised): 15 s on 16 vCPUs (Intel Xeon).", "Together these used 48 vCPU-minutes."]}}